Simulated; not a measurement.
{"formula": "MoSe2", "space_group": "R3m", "property": "point defect", "of": {"defect": "Ta on Mo's site"}, "method": {"name": "HSE06 supercell at one k-point, with the atoms held where r²SCAN+rVV10 left them after a search in PBEsol, and corrected for its size", "program": "VASP 6.6.1, with our DFT code for the band gap and the permittivities, and pydefect 0.10.1 for the correction", "known_error": "Only two deep acceptors' levels were checked, which were 0.06 and 0.13 eV deeper than measured."}, "notes": ["Charges from +1 to −1 were calculated, in a supercell of 48 atoms whose images lie 10.1 Å apart. There, at one mean-value k-point, away from Γ, VASP relaxed eight defect structures with PBEsol, and then, with r²SCAN+rVV10, the best at each charge that the defect held. A relaxation stops, often at its first step in the second functional, once it is predicted to gain under 4 meV more in the first or 8 meV in the second, and that gain is counted. One that runs out of steps may have up to 50 meV left. The size correction (after Kumagai and Oba) uses a static permittivity of 6.9 to 16.4 by axis.", "Where Ta has a partly filled d or f shell, its levels are less sure, since its structures and spins are r²SCAN's, and a hybrid too can misplace such a shell.", "Only the nearest neighbours are listed, so longer bonds may be left out.", "A shallow level's depth isn't the hybrid's own, since the model takes its mass and permittivity from the study in r²SCAN."], "caution": "The crystal's structure or ground state is in some doubt; see the notes after the results.", "values": {"host_band_gap_eV": 1.41, "stable_charges": [0, -1], "transition_levels": [{"charges": "0/-1", "above_valence_band_eV": 0.08, "below_conduction_band_eV": 1.33, "kind": "shallow acceptor"}]}, "structure": {"cell": {"a": 3.308, "c": 19.602}, "sites": [["Mo", "3a", 0, 0, 0], ["Se", "3a", 0, 0, 0.2489], ["Se", "3a", 0, 0, 0.4178]], "relaxed_in": "r²SCAN+rVV10", "starting_structure": "a calculated one from the Open Quantum Materials Database"}, "ground_state": {"method": "r²SCAN+rVV10", "program": "our DFT code", "energy_above_hull_meV_per_atom": 0, "magnetic_order": "none"}, "notes_on_the_results": {"notes": ["VASP then ran HSE06 on two of the defect's structures and on the perfect cell, with the atoms held. Those are the states that were stable in r²SCAN or might become so, and the hybrid hasn't tested any other charge. The valence-band top is the perfect cell's highest level, moved by r²SCAN's step from its k-point to the true top, and the gap of 1.4 eV is HSE06's by our DFT code.", "As the Fermi level rises through the gap, the defect's charge goes from 0 to −1. (0/−1) is shallow: no deeper state of its hole was found, and a hydrogen-like model with a calculated band mass of 0.91 free-electron masses binds it by roughly 0.082 eV. No positive state was found to be stable in the gap.", "Counting from the valence-band top, the study from r²SCAN+rVV10's energies, in the same gap, has (0/−1) shallow, about 0.082 eV from the valence-band top by a hydrogen-like model.", "At a charge of −1, it has 6 Se at 2.57 Å, where Mo had 6 Se at 2.53 Å.", "The remaining notes are on the crystal's structure and ground state.", "At its size, the gap in r²SCAN+rVV10 is typically 20 to 40% too narrow, by our tests, and can be under half the real one."]}, "run_times": {"this_property": ["Our DFT code, r²SCAN single point, 2 runs (3 atoms): 2 s (196 k-points) and 3 s (722 k-points) on 4 vCPUs (AMD EPYC).", "Our DFT code, r²SCAN single point with band energies, 4 runs (3 atoms): from 3 s (196 k-points, bands at 19 k-points) to 4 s (432 k-points, bands at 4 k-points) on 4 vCPUs (AMD EPYC), summing to 14 s.", "Our DFT code, HSE06 single point with band energies (3 atoms, 256 k-points, bands at 4 k-points): 20 s on 16 vCPUs (AMD EPYC).", "Our DFT code, r²SCAN DFPT Γ-point phonons, permittivity and Born charges with their ground state (3 atoms, 256 k-points, 256-point k-mesh for the density and further k-points of its own for the field's response): 13 s on 4 vCPUs (AMD EPYC).", "pydefect, finite-size charge corrections, 9 runs: 2 to 4 s each on 4 vCPUs (AMD EPYC), summing to 27 s.", "Its runs, timed or not, include those on the perfect crystal, and the semilocal search for the defect's structures."]}}